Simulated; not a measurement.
{"formula": "VFeRuAl", "space_group": "F-43m", "property": "Mössbauer parameters", "of": {"nucleus": "57Fe"}, "method": {"name": "r²SCAN", "program": "dft", "known_error": "In our tests its isomer shifts missed 37 measured ones by 0.07 mm/s on average, and its splittings were typically a quarter off, but far more in FeSi, FeP and FeSe and where d orbitals are nearly degenerate."}, "notes": ["The parameters are for atoms at rest. Velocities are for the γ ray of 14.41 keV.", "The isomer shift is against α-iron, at room temperature, from the density at the nucleus by a straight line that is fitted to the measured shifts of 37 sites.", "The remaining notes are on the crystal's structure and ground state.", "r²SCAN puts the magnetic metals Cr, Fe and Co too low in energy beside many of their compounds, so one that has been made can seem unstable, most of all where that element is among its competing phases."], "caution": "The crystal's structure or ground state is in some doubt; see the notes after the results.", "structure": {"cell": {"a": 5.827}, "sites": [["V", "4a", 0, 0, 0], ["Fe", "4c", 0.25, 0.25, 0.25], ["Ru", "4d", 0.75, 0.75, 0.75], ["Al", "4b", 0.5, 0.5, 0.5]], "relaxed_in": "r²SCAN", "starting_structure": "a calculated one from the Open Quantum Materials Database"}, "values": {"sites": {"Fe": {"isomer_shift_mm_per_s": 0.12, "quadrupole_splitting_mm_per_s": 0}}}, "ground_state": {"method": "r²SCAN", "program": "dft", "energy_above_hull_meV_per_atom": 30, "magnetic_order": "none"}, "notes_on_the_results": {"notes": ["By Löwdin's projections, Fe's d orbitals hold 7.01 electrons. These counts move charge from anions to cations, so they compare only between sites with like neighbours, and to about 0.03 electron.", "The remaining notes are on the crystal's structure and ground state.", "The ground state's bands, in r²SCAN, touch or overlap only slightly, and that functional can close a real gap."]}, "run_times": {"this_property": ["r²SCAN single point with electric field gradients, 2 runs (4 atoms): 15 s (20×20×20 k-mesh) and 27 s (27×27×27 k-mesh) on 4 vCPUs (AMD EPYC).", "r²SCAN single point (4 atoms, 16×16×16 k-mesh): 11 s on 4 vCPUs (AMD EPYC).", "Together these used 3.5 vCPU-minutes."]}}